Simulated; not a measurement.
{"material": "Sr₀.₅Pb₀.₅Zr₀.₅Hf₀.₅O₃/CaZr₀.₇₅Sn₀.₂₅O₃ on Sr₀.₅Pb₀.₅Zr₀.₅Hf₀.₅O₃(001)", "family": "junctions of perovskite oxides", "design": {"substrate": "Sr0.5Pb0.5Zr0.5Hf0.5O3", "face": "001", "first": "Sr0.5Pb0.5Zr0.5Hf0.5O3", "second": "CaZr0.75Sn0.25O3"}, "junction": "Sr₀.₅Pb₀.₅Zr₀.₅Hf₀.₅O₃/CaZr₀.₇₅Sn₀.₂₅O₃ on Sr₀.₅Pb₀.₅Zr₀.₅Hf₀.₅O₃(001)", "structure": "perovskite", "substrate": "Sr₀.₅Pb₀.₅Zr₀.₅Hf₀.₅O₃", "face": "(001)", "method": {"program": "dft", "version": "0.2.0 for most permittivities and relaxations of superlattices", "settings": "PAW at 520 eV. Each layer is relaxed in r²SCAN as a strained bulk crystal. Its band edges are those of a dielectric-dependent hybrid, which is PBE0 with its share of exact exchange set once to the inverse of the layer's electronic permittivity in r²SCAN. r²SCAN adds the shifts from a finer k-mesh and from spin–orbit coupling. The potentials at the atoms of an r²SCAN superlattice line up the two layers, whose middles are held while the interfaces relax, and the barriers are the mean of its two interfaces'."}, "check_against_measurements": {"summary": "The barrier for holes was compared with five measured junctions (Schafranek et al., 2011; Treske et al., 2015; Baniecki et al., 2017; Kim et al., 2019; Hoffmann et al., 2026), which are too few for a verdict. Two of the five are photoemission values that their authors think 0.3 and 0.4 eV too small, and two more junctions were left out since laboratories disagree. Its mean error was 0.58 eV in a value, more than the measured values' mean size of 0.34 eV, and 0.43 eV in a change between two junctions, which beats predicting no change (0.73 eV) only through one of the five. Two barriers calculated as 1.1 eV were measured as 0.16 and 0.30 eV, and one calculated as −0.54 eV as 0.15 eV. HSE06, which hadn't been chosen beforehand, did better on the same five, with 0.37 eV in a value and 0.16 eV in a change. The barrier for electrons did worse than predicting no change, with a mean error of 1.2 eV on six junctions, whose values were derived from valence offsets and gaps, or from tunnelling fits that their authors call underestimates (Kim et al., 2017 and 2019; Cho et al., 2021). Alloys and the gaps are unchecked.", "properties": {"barrier for holes": {"bar": "missed, with too few cases, an error in a change of 0.43 eV, against a bar of 0.35 and 0.73 for predicting no change, and an error in a value of 0.58 eV, against a bar of 0.17", "least_change_taken_as_resolved": "0.75 eV"}}, "failed": {"barrier for electrons": "an error in a change of 0.83 eV, against a bar of 0.13 and 0.27 for predicting no change"}}, "warnings": "An alloy is one small ordered cell, the interfaces are undoped, and the atoms don't vibrate. Whether a layer could be grown, or would relax its strain, separate or take another structure, is untested. Each bulk layer keeps a centre of inversion, so a ferroelectric is calculated unpolarised. The superlattice's free planes can polarise. In five junctions with a titanate, barring their moves in the plane changed the r²SCAN line-up by up to 0.05 eV. Relaxed in the DFT code's r²SCAN, eleven alloys' lattice constants lay from 0.1% below to 0.8% above the interpolated ones, so an alloy's strains can be out by that much. Two B cations in equal amounts are in rock-salt order, whose gap may be far from a random alloy's. The layers share an AO plane at one interface and a BO₂ plane at the other, and the barriers are the mean of the two. Those planes leave no charge even where the cations' valences differ, so any electron gas is left out.", "definitions": "The barrier for electrons is the second layer's conduction edge less the first's, and that for holes is the first's valence edge less the second's. Of the four methods, the last is the result, and the only one that the check against measurements speaks of. The substrate only sets the lattice in the plane. Strain is positive under tension, against a lattice that in an alloy is interpolated linearly between calculated ones.", "barriers_from_the_first_layer_into_the_second_eV": {"r²SCAN": {"electrons": 0.075, "holes": 0.767}, "HSE06": {"electrons": 0.06, "holes": 1.061}, "dielectric-dependent hybrid": {"electrons": 0.178, "holes": 1.246}, "that hybrid with spin–orbit coupling": {"electrons": 0.558, "holes": 1.248}}, "calculated_alignment": "straddling (type I)", "layers": [{"material": "Sr₀.₅Pb₀.₅Zr₀.₅Hf₀.₅O₃", "is_an_ordered_model_of_an_alloy": true, "strains_along_the_cell_vectors_in_the_plane_percent": [0.0, 0.0], "principal_strains_in_the_plane_percent": [0.0, 0.0], "strain_along_the_growth_percent": -0.04, "mean_bonds_A": {"Zr–O": 2.103, "Hf–O": 2.087}, "mean_B_O_B_angles_degrees": {"in the plane": 157.7, "across the plane": 157.5}, "electronic_permittivity_r2scan": 4.94, "share_of_exact_exchange": 0.202, "orbitals_of_the_edges_r2scan": {"valence": {"O 2p": 0.769, "Pb 6s": 0.223}, "conduction": {"O 2s": 0.013, "O 2p": 0.025, "Zr 4d": 0.512, "Hf 5d": 0.349, "Pb 6p": 0.097}}, "gap_eV": {"r²SCAN": 3.646, "HSE06": 4.394, "dielectric-dependent hybrid": 4.736, "that hybrid with spin–orbit coupling": 4.353}, "structure_before_relaxing_A": {"symbols": ["O", "O", "O", "O", "O", "O", "O", "O", "O", "O", "O", "O", "Zr", "Hf", "Hf", "Zr", "Sr", "Pb", "Sr", "Pb"], "cell": [[5.813, 0.0, 0.0], [0.0, 5.813, 0.0], [0.0, 0.0, 8.221]], "positions": [[1.307925, 1.598575, -0.205521], [4.214425, 1.307925, 0.205521], [1.598575, 4.505075, -0.205521], [4.505075, 4.214425, 0.205521], [0.290656, 0.0, 2.05525], [2.615844, 2.9065, 2.05525], [1.307925, 1.598575, 4.316021], [4.214425, 1.307925, 3.904979], [1.598575, 4.505075, 4.316021], [4.505075, 4.214425, 3.904979], [-0.290656, 0.0, 6.16575], [3.197156, 2.9065, 6.16575], [0.0, 0.0, 0.0], [2.9065, 2.9065, 0.0], [0.0, 0.0, 4.1105], [2.9065, 2.9065, 4.1105], [2.9065, 0.0, 2.05525], [0.0, 2.9065, 2.05525], [2.9065, 0.0, 6.16575], [0.0, 2.9065, 6.16575]]}, "structure_after_relaxing_A": {"symbols": ["O", "O", "O", "O", "O", "O", "O", "O", "O", "O", "O", "O", "Zr", "Hf", "Hf", "Zr", "Sr", "Pb", "Sr", "Pb"], "cell": [[5.813, 0.0, 0.0], [-0.0, 5.813, 0.0], [-0.003025, -0.00419, 8.217334]], "positions": [[1.290806, 1.622008, 7.877076], [4.142185, 1.248741, 0.265712], [1.66779, 4.560069, 7.951623], [4.519169, 4.186802, 0.340258], [0.405195, 0.073375, 2.062288], [2.505489, 2.961476, 2.046441], [1.279725, 1.612941, 4.448091], [4.154315, 1.238722, 3.841771], [1.65566, 4.570088, 4.375564], [4.53025, 4.195868, 3.769243], [5.40478, -0.077565, 6.155046], [3.304486, 2.847333, 6.170894], [-0.0, -0.0, 0.0], [2.9065, 2.9065, 0.0], [-0.001513, -0.002095, 4.108667], [2.904987, 2.904405, 4.108667], [2.932052, -0.141604, 2.053008], [-0.048608, 2.82324, 2.05548], [2.877923, 0.137414, 6.164327], [0.045583, 2.98557, 6.161854]]}}, {"material": "CaZr₀.₇₅Sn₀.₂₅O₃", "is_an_ordered_model_of_an_alloy": true, "strains_along_the_cell_vectors_in_the_plane_percent": [2.85, 2.85], "principal_strains_in_the_plane_percent": [2.85, 2.85], "strain_along_the_growth_percent": -1.59, "mean_bonds_A": {"Zr–O": 2.118, "Sn–O": 2.096}, "mean_B_O_B_angles_degrees": {"in the plane": 149.3, "across the plane": 143.1}, "electronic_permittivity_r2scan": 4.17, "share_of_exact_exchange": 0.24, "orbitals_of_the_edges_r2scan": {"valence": {"O 2p": 0.991, "Zr 4p": 0.007}, "conduction": {"O 2s": 0.092, "O 2p": 0.125, "Zr 5s": 0.01, "Zr 4d": 0.467, "Sn 5s": 0.305}}, "gap_eV": {"r²SCAN": 4.488, "HSE06": 5.515, "dielectric-dependent hybrid": 6.16, "that hybrid with spin–orbit coupling": 6.159}, "structure_before_relaxing_A": {"symbols": ["O", "O", "O", "O", "O", "O", "O", "O", "O", "O", "O", "O", "Zr", "Zr", "Zr", "Sn", "Ca", "Ca", "Ca", "Ca"], "cell": [[5.813, 0.0, 0.0], [0.0, 5.813, 0.0], [0.0, 0.0, 7.859427]], "positions": [[1.307925, 1.598575, -0.196489], [4.214425, 1.307925, 0.196489], [1.598575, 4.505075, -0.196489], [4.505075, 4.214425, 0.196489], [0.290645, 0.0, 1.964857], [2.615855, 2.9065, 1.964857], [1.307925, 1.598575, 4.126203], [4.214425, 1.307925, 3.733225], [1.598575, 4.505075, 4.126203], [4.505075, 4.214425, 3.733225], [-0.290645, 0.0, 5.894571], [3.197145, 2.9065, 5.894571], [0.0, 0.0, 0.0], [2.9065, 2.9065, 0.0], [0.0, 0.0, 3.929714], [2.9065, 2.9065, 3.929714], [2.9065, 0.0, 1.964857], [0.0, 2.9065, 1.964857], [2.9065, 0.0, 5.894571], [0.0, 2.9065, 5.894571]]}, "structure_after_relaxing_A": {"symbols": ["O", "O", "O", "O", "O", "O", "O", "O", "O", "O", "O", "O", "Zr", "Zr", "Zr", "Sn", "Ca", "Ca", "Ca", "Ca"], "cell": [[5.813, 0.0, 0.0], [0.0, 5.813, 0.0], [0.005544, 0.033946, 7.866272]], "positions": [[1.182648, 1.766646, 7.44378], [4.084585, 1.181078, 0.421069], [1.733959, 4.665867, 7.445203], [4.635896, 4.0803, 0.422492], [0.619432, 0.242553, 1.967652], [2.295763, 3.141469, 1.989621], [1.214411, 1.72682, 4.365798], [4.102249, 1.224216, 3.511193], [1.716296, 4.62273, 4.355079], [4.604133, 4.120126, 3.500474], [5.199112, -0.208607, 5.89862], [3.522781, 2.705477, 5.876651], [-0.0, 0.0, 0.0], [2.9065, 2.9065, -0.0], [0.002772, 0.016973, 3.933136], [2.909272, 2.923473, 3.933136], [2.960298, -0.255711, 1.989961], [-0.064493, 2.659293, 1.97653], [2.858247, 0.289657, 5.876311], [0.070037, 3.187653, 5.889742]]}}], "superlattice": {"thicknesses_A": {"CaZr₀.₇₅Sn₀.₂₅O₃": 21.6, "Sr₀.₅Pb₀.₅Zr₀.₅Hf₀.₅O₃": 26.7}, "atoms_held": [1, 3, 6, 8, 11, 14, 17, 20, 23, 26, 29, 31, 34, 36, 39, 42, 45, 48, 51, 53, 56, 59, 63, 66, 70, 73, 76, 79, 82, 85, 89, 92, 95, 98, 102, 105, 108, 111, 115, 118], "structure_before_relaxing_A": {"symbols": ["O", "O", "O", "O", "O", "O", "O", "O", "O", "O", "O", "O", "O", "O", "O", "O", "O", "O", "O", "O", "O", "O", "O", "O", "O", "O", "O", "O", "O", "O", "O", "O", "O", "Zr", "Zr", "Zr", "Zr", "Zr", "Zr", "Zr", "Zr", "Sn", "Sn", "Sn", "Ca", "Ca", "Ca", "Ca", "Ca", "Ca", "Ca", "Ca", "Ca", "Ca", "Ca", "O", "O", "O", "O", "O", "O", "O", "O", "O", "O", "O", "O", "O", "O", "O", "O", "O", "O", "O", "O", "O", "O", "O", "O", "O", "O", "O", "O", "O", "O", "O", "O", "O", "O", "O", "O", "O", "O", "O", "Zr", "Zr", "Zr", "Hf", "Hf", "Hf", "Hf", "Hf", "Hf", "Hf", "Zr", "Zr", "Zr", "Sr", "Sr", "Sr", "Pb", "Pb", "Pb", "Sr", "Sr", "Sr", "Sr", "Pb", "Pb", "Pb"], "cell": [[5.813, 0.0, 0.0], [0.0, 5.813, 0.0], [0.005415, 0.079734, 48.338584]], "positions": [[1.182519, 1.812434, 47.916092], [1.182648, 1.766646, 7.44378], [1.188192, 1.800592, 15.310052], [4.090129, 1.215024, 8.287341], [4.095673, 1.24897, 16.153613], [1.73383, 4.711655, 47.917514], [1.733959, 4.665867, 7.445203], [1.739503, 4.699813, 15.311475], [4.64144, 4.114246, 8.288764], [4.646984, 4.148192, 16.155036], [0.619432, 0.242553, 1.967652], [0.624976, 0.276499, 9.833924], [0.63052, 0.310445, 17.700196], [2.295763, 3.141469, 1.989621], [2.301307, 3.175415, 9.855893], [2.306851, 3.209361, 17.722165], [1.214411, 1.72682, 4.365798], [1.219955, 1.760766, 12.23207], [1.225499, 1.794712, 20.098342], [4.102249, 1.224216, 3.511193], [4.107793, 1.258162, 11.377465], [4.113337, 1.292108, 19.243737], [1.716296, 4.62273, 4.355079], [1.72184, 4.656676, 12.221351], [1.727384, 4.690622, 20.087623], [4.604133, 4.120126, 3.500474], [4.609677, 4.154072, 11.366746], [4.615221, 4.188018, 19.233018], [5.199112, 5.604393, 5.89862], [5.204656, 5.638339, 13.764892], [3.522781, 2.705477, 5.876651], [3.528325, 2.739423, 13.742923], [3.533869, 2.773369, 21.609195], [-0.0, 0.0, 0.0], [0.005544, 0.033946, 7.866272], [0.011088, 0.067892, 15.732544], [2.912044, 2.940446, 7.866272], [2.917588, 2.974392, 15.732544], [0.002772, 0.016973, 3.933136], [0.008316, 0.050919, 11.799408], [0.01386, 0.084865, 19.66568], [2.909272, 2.923473, 3.933136], [2.914816, 2.957419, 11.799408], [2.92036, 2.991365, 19.66568], [2.960298, 5.557289, 1.989961], [2.965842, 5.591235, 9.856233], [2.971386, 5.625181, 17.722505], [5.748507, 2.659293, 1.97653], [5.754051, 2.693239, 9.842802], [5.759595, 2.727185, 17.709074], [2.858247, 0.289657, 5.876311], [2.863791, 0.323603, 13.742583], [0.070037, 3.187653, 5.889742], [0.075581, 3.221599, 13.756014], [0.081125, 3.255545, 21.622286], [1.308321, 1.718502, 23.346323], [1.305296, 1.714312, 31.563657], [1.302271, 1.710122, 39.780991], [4.156675, 1.341045, 23.952293], [4.15365, 1.336855, 32.169627], [4.150625, 1.332665, 40.386961], [4.142185, 1.248741, 0.265712], [1.685305, 4.656563, 23.42087], [1.68228, 4.652373, 31.638204], [1.679255, 4.648183, 39.855538], [4.533659, 4.279106, 24.026839], [4.530634, 4.274916, 32.244173], [4.527609, 4.270726, 40.461507], [4.519169, 4.186802, 0.340258], [0.419685, 0.165679, 25.748869], [0.41666, 0.161489, 33.966203], [0.413635, 0.157299, 42.183537], [2.519979, 3.05378, 25.733022], [2.516954, 3.04959, 33.950356], [2.513929, 3.0454, 42.16769], [1.294215, 1.705245, 28.134672], [1.29119, 1.701055, 36.352006], [1.288165, 1.696865, 44.56934], [4.168805, 1.331026, 27.528352], [4.16578, 1.326836, 35.745686], [4.162755, 1.322646, 43.96302], [1.67015, 4.662392, 28.062145], [1.667125, 4.658202, 36.279479], [1.6641, 4.654012, 44.496813], [4.54474, 4.288172, 27.455824], [4.541715, 4.283982, 35.673158], [4.53869, 4.279792, 43.890492], [5.422295, 5.831929, 21.624293], [5.41927, 5.827739, 29.841627], [5.416245, 5.823549, 38.058961], [5.41322, 5.819359, 46.276295], [3.318976, 2.939637, 29.857475], [3.315951, 2.935447, 38.074809], [3.312926, 2.931257, 46.292143], [0.01449, 0.092304, 23.686581], [0.011465, 0.088114, 31.903915], [0.00844, 0.083924, 40.121249], [2.92099, 2.998804, 23.686581], [2.917965, 2.994614, 31.903915], [2.91494, 2.990424, 40.121249], [2.9065, 2.9065, -0.0], [0.012977, 0.090209, 27.795248], [0.009952, 0.086019, 36.012582], [0.006927, 0.081829, 44.229916], [2.919477, 2.996709, 27.795248], [2.916452, 2.992519, 36.012582], [2.913427, 2.988329, 44.229916], [2.946542, 5.7637, 25.739589], [2.943517, 5.75951, 33.956923], [2.940492, 5.75532, 42.174257], [5.778882, 2.915544, 25.742061], [5.775857, 2.911354, 33.959395], [5.772832, 2.907164, 42.176729], [2.895438, 0.233908, 21.633574], [2.892413, 0.229718, 29.850908], [2.889388, 0.225528, 38.068242], [2.886363, 0.221338, 46.285576], [0.060073, 3.077874, 29.848435], [0.057048, 3.073684, 38.065769], [0.054023, 3.069494, 46.283103]]}, "structure_after_relaxing_A": {"symbols": ["O", "O", "O", "O", "O", "O", "O", "O", "O", "O", "O", "O", "O", "O", "O", "O", "O", "O", "O", "O", "O", "O", "O", "O", "O", "O", "O", "O", "O", "O", "O", "O", "O", "Zr", "Zr", "Zr", "Zr", "Zr", "Zr", "Zr", "Zr", "Sn", "Sn", "Sn", "Ca", "Ca", "Ca", "Ca", "Ca", "Ca", "Ca", "Ca", "Ca", "Ca", "Ca", "O", "O", "O", "O", "O", "O", "O", "O", "O", "O", "O", "O", "O", "O", "O", "O", "O", "O", "O", "O", "O", "O", "O", "O", "O", "O", "O", "O", "O", "O", "O", "O", "O", "O", "O", "O", "O", "O", "O", "Zr", "Zr", "Zr", "Hf", "Hf", "Hf", "Hf", "Hf", "Hf", "Hf", "Zr", "Zr", "Zr", "Sr", "Sr", "Sr", "Pb", "Pb", "Pb", "Sr", "Sr", "Sr", "Sr", "Pb", "Pb", "Pb"], "cell": [[5.813, 0.0, 0.0], [0.0, 5.813, 0.0], [0.005415, 0.079734, 48.338584]], "positions": [[1.236784, 1.786994, 48.021071], [1.182648, 1.766646, 7.44378], [1.190517, 1.799208, 15.29986], [4.090129, 1.215024, 8.287341], [4.094444, 1.250672, 16.159689], [1.751969, 4.715761, 48.048982], [1.733959, 4.665867, 7.445203], [1.74049, 4.705191, 15.321931], [4.64144, 4.114246, 8.288764], [4.644855, 4.15462, 16.167011], [0.594406, 0.243664, 1.963476], [0.624976, 0.276499, 9.833924], [0.624443, 0.329169, 17.706288], [2.306837, 3.122987, 1.996173], [2.301307, 3.175415, 9.855893], [2.303166, 3.191548, 17.717132], [1.213772, 1.715858, 4.363192], [1.219955, 1.760766, 12.23207], [1.188894, 1.814969, 20.106934], [4.096042, 1.207378, 3.5085], [4.107793, 1.258162, 11.377465], [4.091708, 1.306404, 19.288056], [1.7182, 4.615725, 4.349436], [1.72184, 4.656676, 12.221351], [1.647678, 4.64288, 20.037308], [4.616686, 4.098912, 3.495801], [4.609677, 4.154072, 11.366746], [4.551109, 4.23383, 19.247871], [5.196029, 5.598129, 5.897979], [5.204656, 5.638339, 13.764892], [3.523824, 2.700141, 5.876534], [3.528325, 2.739423, 13.742923], [3.481311, 2.914174, 21.646087], [0.020641, -0.068627, 0.001912], [0.005544, 0.033946, 7.866272], [0.010635, 0.077215, 15.733872], [2.912044, 2.940446, 7.866272], [2.916449, 2.974066, 15.734656], [-0.003211, 0.004149, 3.93423], [0.008316, 0.050919, 11.799408], [0.00681, 0.091938, 19.665885], [2.913934, 2.915369, 3.933189], [2.914816, 2.957419, 11.799408], [2.889667, 2.989586, 19.67426], [2.944292, 5.559251, 1.963193], [2.965842, 5.591235, 9.856233], [2.968597, 5.621318, 17.716509], [5.75673, 2.627505, 1.962031], [5.754051, 2.693239, 9.842802], [5.753585, 2.75319, 17.741232], [2.853853, 0.286442, 5.869761], [2.863791, 0.323603, 13.742583], [0.071543, 3.180426, 5.884193], [0.075581, 3.221599, 13.756014], [0.074014, 3.282819, 21.682303], [1.237779, 1.776377, 23.269389], [1.305296, 1.714312, 31.563657], [1.296419, 1.723082, 39.786215], [4.082781, 1.291385, 23.942213], [4.15365, 1.336855, 32.169627], [4.162438, 1.348514, 40.392675], [4.126932, 1.237267, 0.384835], [1.632014, 4.62359, 23.356662], [1.68228, 4.652373, 31.638204], [1.683489, 4.659741, 39.86042], [4.541279, 4.252324, 23.995225], [4.530634, 4.274916, 32.244173], [4.519142, 4.288725, 40.45876], [4.581047, 4.13713, 0.408556], [0.408375, -0.007472, 25.741707], [0.41666, 0.161489, 33.966203], [0.419793, 0.223036, 42.183892], [2.550735, 3.078888, 25.71395], [2.516954, 3.04959, 33.950356], [2.510257, 3.03914, 42.168747], [1.319718, 1.66634, 28.124018], [1.29119, 1.701055, 36.352006], [1.31352, 1.694937, 44.548091], [4.156319, 1.314303, 27.54671], [4.16578, 1.326836, 35.745686], [4.210381, 1.378438, 43.930229], [1.635845, 4.623941, 28.080994], [1.667125, 4.658202, 36.279479], [1.671105, 4.669872, 44.481927], [4.527084, 4.293264, 27.465141], [4.541715, 4.283982, 35.673158], [4.500759, 4.340539, 43.90639], [5.360398, 5.675919, 21.679716], [5.41682, 5.779213, 29.84008], [5.416245, 5.823549, 38.058961], [5.424483, 6.015623, 46.281585], [3.322688, 2.948572, 29.855626], [3.315951, 2.935447, 38.074809], [3.285277, 2.887479, 46.309286], [-0.003524, 0.168271, 23.680372], [0.011465, 0.088114, 31.903915], [0.008702, 0.073287, 40.116995], [2.90732, 3.009757, 23.655831], [2.917965, 2.994614, 31.903915], [2.919211, 2.997621, 40.125536], [2.910278, 2.89437, 0.023594], [0.00596, 0.123234, 27.79949], [0.009952, 0.086019, 36.012582], [0.016457, 0.052387, 44.225412], [2.911432, 2.990783, 27.79016], [2.916452, 2.992519, 36.012582], [2.927683, 3.001224, 44.231349], [2.945334, 5.765257, 25.757764], [2.943517, 5.75951, 33.956923], [2.949064, 5.767711, 42.176993], [5.775254, 3.148493, 25.718532], [5.775857, 2.911354, 33.959395], [5.791727, 2.817434, 42.178414], [2.884981, 0.277639, 21.668897], [2.88739, 0.228248, 29.846944], [2.889388, 0.225528, 38.068242], [2.89418, 0.2274, 46.263137], [0.0523, 3.138337, 29.84255], [0.057048, 3.073684, 38.065769], [0.064742, 2.863161, 46.277814]]}}, "run_times": ["r²SCAN relaxation of a strained layer in the DFT code, 4 runs (20 atoms): 96 to 189 s each on 16 vCPUs (AMD EPYC, Intel Xeon).", "r²SCAN bands and permittivity of a strained layer in the DFT code, 2 runs (20 atoms): 216 to 256 s each on 16 vCPUs (Intel Xeon).", "r²SCAN, HSE06, dielectric-dependent hybrid and spin–orbit levels of a strained layer in the DFT code, 2 runs (20 atoms): 317 to 524 s each on 16 vCPUs (AMD EPYC, Intel Xeon).", "r²SCAN relaxation of the superlattice (120 atoms): 444 s on 16 vCPUs (Intel Xeon)."]}